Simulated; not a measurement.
{"formula": "Ba3Lu2O5S", "space_group": "P4/mmm", "property": "electric field gradients and quadrupole couplings", "method": {"name": "r²SCAN", "program": "dft", "known_error": "In our tests on 74 crystals, 83 quadrupole couplings of various elements lay typically 10% from the measured ones, and within 25% four times in five, though small ones can be far off."}, "notes": ["The gradients are for atoms at rest. Vzz is the tensor's principal value of largest size. A coupling is the size of eQVzz/h, for the isotope's tabulated quadrupole moment Q (Stone, IAEA, INDC(NDS)-0833, 2021). A site's number counts its element's sites in the structure's order.", "Spin–orbit coupling is left out, which can move the gradients at and beside Lu. In our tests it moved some heavy elements' by next to nothing, and Bi's in Bi₂Se₃ by over half.", "The remaining notes are on the crystal's structure and ground state.", "The gap in r²SCAN is typically 20 to 30% too narrow, by our tests."], "caution": "Some of these results are doubtful; see the notes after them.", "structure": {"cell": {"a": 4.307, "c": 11.404}, "sites": [["Ba", "1a", 0, 0, 0], ["Ba", "2g", 0, 0, 0.3492], ["Lu", "2h", 0.5, 0.5, 0.1823], ["O", "1c", 0.5, 0.5, 0], ["O", "4i", 0, 0.5, 0.2059], ["S", "1d", 0.5, 0.5, 0.5]], "relaxed_in": "r²SCAN", "starting_structure": "a calculated one, made by putting other elements into a structure from the Materials Project or the Crystallography Open Database and relaxing it with the learned potential PET-OMat"}, "values": {"sites": {"Ba1": {"Vzz_1e21_V_per_m2": 1.19, "asymmetry": 0.0, "isotope": "137Ba", "quadrupole_coupling_size_MHz": 6.8, "highest_NQR_line_MHz": 3.4}, "Ba2": {"Vzz_1e21_V_per_m2": 7.25, "asymmetry": 0.0, "isotope": "137Ba", "quadrupole_coupling_size_MHz": 41.4, "highest_NQR_line_MHz": 20.7}, "Lu": {"Vzz_1e21_V_per_m2": 36.1, "asymmetry": 0.0, "isotope": "175Lu", "quadrupole_coupling_size_MHz": 3045, "highest_NQR_line_MHz": 653}, "O1": {"Vzz_1e21_V_per_m2": -1.77, "asymmetry": 0.0, "Vzz_axis": "along c (towards a neighbouring Lu)", "isotope": "17O", "quadrupole_coupling_size_MHz": 1.1, "highest_NQR_line_MHz": 0.33}, "O2": {"Vzz_1e21_V_per_m2": 2.11, "asymmetry": 0.9, "Vzz_axis": "along c", "isotope": "17O", "quadrupole_coupling_size_MHz": 1.3, "highest_NQR_line_MHz": 0.35}, "S": {"Vzz_1e21_V_per_m2": 2.87, "asymmetry": 0.0, "isotope": "33S", "quadrupole_coupling_size_MHz": 4.82, "highest_NQR_line_MHz": 2.41}}}, "ground_state": {"method": "r²SCAN", "program": "dft", "energy_above_hull_meV_per_atom": 19, "magnetic_order": "none"}, "notes_on_the_results": {"notes": ["By Löwdin's projections, O1's p orbital along the axis of Vzz holds 1.65 electrons, and the two across it 1.66 each on average; O2's p orbital along the axis of Vzz holds 1.65 electrons, and the two across it 1.67 each on average. These counts move charge from anions to cations, so they compare only between sites with like neighbours, and to about 0.03 electron. In our tests an imbalance of under 0.2 electron followed the gradient poorly.", "Where the asymmetry is near 1, Vzz's sign and axis say little."]}, "run_times": {"this_property": ["r²SCAN single point with electric field gradients (11 atoms, 196 k-points): 17 s on 4 vCPUs (Intel Xeon).", "r²SCAN single point (11 atoms, 196 k-points): 37 s on 4 vCPUs (Intel Xeon).", "Together these used 3.6 vCPU-minutes."]}}